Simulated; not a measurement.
{"formula": "Fr2HBr", "space_group": "R-3m", "property": "spin–orbit splittings at the band edges", "method": {"name": "r²SCAN with spin–orbit coupling", "program": "dft", "known_error": "In our tests on 11 semiconductors with no atom heavier than tellurium, r²SCAN's split-off energies were typically 5% under the measured ones (in Carrier and Wei, arXiv:cond-mat/0403409), while its gaps are usually too narrow, and its spin splittings have had only one test against measurement (Sakano et al., arXiv:1205.3005)."}, "notes": ["The bands, and so the gap, were made self-consistent with spin–orbit coupling, with no atom moved.", "The crystal has an inversion, which with time reversal keeps every level twofold, so no band's spins are split.", "Coordinates of k are in the reciprocal axes of the conventional cell.", "The remaining notes are on the crystal's structure and ground state.", "Nearly all the compounds of Fr from which the hull is built are copies of like elements' compounds, so a missing competing phase is likelier than usual.", "The gap in r²SCAN+rVV10 is typically 20 to 30% too narrow, by our tests."], "structure": {"cell": {"a": 4.835, "c": 24.338}, "sites": [["Fr", "6c", 0, 0, 0.2625], ["H", "3a", 0, 0, 0], ["Br", "3b", 0, 0, 0.5]], "relaxed_in": "r²SCAN+rVV10", "starting_structure": "a guess, made by putting other elements into another crystal's structure, with its cell estimated from like compounds, by learned potentials and a fit to DFT's volumes"}, "values": {"r²SCAN_gap_without_the_coupling_eV": 3.08, "r²SCAN_gap_with_the_coupling_eV": 3.06, "valence_top_at": "zone-boundary point k = (0.5, 0, 0.5)", "conduction_bottom_at": "zone-boundary point k = (0, 0, 1.5)", "valence_spin_splitting_meV": 0, "valence_spin_splitting_coefficient_α_eV_Å": 0, "conduction_spin_splitting_meV": 0, "conduction_spin_splitting_coefficient_α_eV_Å": 0}, "ground_state": {"method": "r²SCAN+rVV10", "program": "dft", "energy_above_hull_meV_per_atom": 41, "magnetic_order": "none"}, "notes_on_the_results": {"notes": ["Without the coupling, neither edge is a threefold level that lies clear of the other bands, so no split-off energy is given."]}, "run_times": {"this_property": ["r²SCAN single point, 2 runs (4 atoms): 4 s (64 k-points) and 12 s (256 k-points) on 4 vCPUs (Intel Xeon).", "r²SCAN single point with band energies, 2 runs (4 atoms, 64 k-points): 6 s (bands at 20 k-points) and 8 s (bands at 48 k-points) on 4 vCPUs (Intel Xeon).", "r²SCAN+SOC single point with band energies (4 atoms, 64 k-points, with a search for the band edges over many further k-points): 51 s on 16 vCPUs (Intel Xeon).", "Together these used 16 vCPU-minutes."]}}